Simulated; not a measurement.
{"formula": "Rb2CdSnBr6", "space_group": "R-3", "property": "Mössbauer parameters", "of": {"nucleus": "119Sn"}, "method": {"name": "r²SCAN+rVV10", "program": "dft", "known_error": "In our tests its isomer shifts missed 27 measured ones by 0.12 mm/s on average, and its splittings were typically a quarter off, and too large for tin(II)."}, "notes": ["The parameters are for atoms at rest. Velocities are for the γ ray of 23.87 keV. The splitting has the sign of eQVzz, for the excited level's tabulated quadrupole moment Q of −132 mb (Stone, IAEA, INDC(NDS)-0833, 2021).", "The isomer shift is against CaSnO₃ or SnO₂, from the density at the nucleus by a straight line that is fitted to the measured shifts of 27 sites. How well it ranks similar crystals hasn't been tested.", "Spin–orbit coupling is left out, which can move the gradients at and beside Sn. In our tests it moved some heavy elements' by next to nothing, and Bi's in Bi₂Se₃ by over half.", "The remaining notes are on the crystal's structure and ground state.", "The gap of a halide in r²SCAN+rVV10 is typically 25 to 35% too narrow, by our tests."], "values": {"sites": {"Sn": {"isomer_shift_mm_per_s": 4.15, "quadrupole_splitting_mm_per_s": -0.12, "Vzz_1e21_V_per_m2": 1.44, "asymmetry": 0, "Vzz_axis": "along c"}}}, "structure": {"cell": {"a": 7.987, "c": 18.661}, "sites": [["Rb", "6c", 0, 0, 0.2458], ["Cd", "3a", 0, 0, 0], ["Sn", "3b", 0, 0, 0.5], ["Br", "18f", 0.0128, 0.4349, 0.7492]], "relaxed_in": "r²SCAN+rVV10", "starting_structure": "a calculated one from the Alexandria database"}, "ground_state": {"method": "r²SCAN+rVV10", "program": "dft", "energy_above_hull_meV_per_atom": 39, "magnetic_order": "none"}, "notes_on_the_results": {"notes": ["By Löwdin's projections, Sn's valence shell holds 1.93 s and 1.47 p electrons, of which the p orbital along the axis of Vzz holds 0.48 electrons, and the two across it 0.49 each on average. These counts move charge from anions to cations, so they compare only between sites with like neighbours, and to about 0.03 electron. In our tests an imbalance of under 0.2 electron followed the gradient poorly. In a few test crystals an s electron was worth about +3.6 mm/s of shift, and a p electron −0.4."]}, "run_times": {"this_property": ["r²SCAN+rVV10 single point with electric field gradients (10 atoms, 5×5×5 k-mesh): 15 s on 4 vCPUs (Intel Xeon).", "r²SCAN+rVV10 single point (10 atoms, 5×5×5 k-mesh): 28 s on 4 vCPUs (Intel Xeon).", "Together these used 2.9 vCPU-minutes."]}}